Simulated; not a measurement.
{"reaction": "[Si(OH)₄] + C₃H₆O₃ ⇌ [Si(C₃H₅O₃)(OH)₃] + H₂O", "what": "Exchange of hydroxide, oxide or water for C₃H₆O₃, to give Si(IV) with 1 × L-lactate, at a net charge of 0", "ligand": {"name": "L-lactate", "as_a_neutral_molecule": "C₃H₆O₃", "SMILES_without_its_movable_protons,_and_with_its_donors_numbered": "[O-:1][C@@H](C)C([O-:2])=[O:3]"}, "about": "An equilibrium in water at 25 °C and infinite dilution, of the sort that decides what wet etches, cleans and polishes dissolve and keep in solution. A complex here has one central atom, and is given in its lowest form found, with whatever number of bound waters that has. Ions and ligands are crossed to fill series, so many of these species would really precipitate, polymerise or react further, or form too slowly to be seen, and none of that is considered.", "series": ["Exchange of hydroxide, oxide or water for C₃H₆O₃, to give M(IV) with 1 × L-lactate, at a net charge of 0", "Exchange of hydroxide, oxide or water for L, with a charge of 0, to give Si(IV) with 1 × L, at a net charge of 0", "Exchange of hydroxide, oxide or water for C₃H₆O₃, to give Si(IV) with n × L-lactate, at a net charge of 0", "Exchange of hydroxide, oxide or water for C₃H₆O₃, to give Si(IV) with 1 × L-lactate, at a net charge of q"], "method": {"solvent": "There are two models of the water, both inside a continuum. The fuller one gives each solute 12 explicit outer waters, beyond any that are bound to its centre. The other has no outer waters. The continuum has no hydrogen bonds, and hydrates small or highly charged ions too weakly, so without outer waters a reaction that neutralises charge is often too favourable by many powers of ten.", "structures": "The learned potential OrbMol-v2, with a cheap continuum and corrections from DFT, searched the number of bound waters, the donors, the protons' places, the shape and the conformation. The lowest forms were then relaxed in B3LYP-D4 by PySCF, in C-PCM water with SMD's radii, with def2-SVP on H to F, def2-TZVP on heavier atoms (less the main groups' f functions), and diffuse functions on N, chalcogens and halogens. They were ranked by their free energy in ωB97M-V, the main method, less 8 kJ/mol for each bound water, which is our estimate of its gain from outer waters. The lowest was given outer waters, as were any close second and any likely form with one or two more bound waters, which may last only among outer ones. The lowest of those was then taken, by that method and the potential's vibrations, or by DFT's own where those were in doubt. It's used in every method. The model with no outer waters uses the form from which that cluster was begun, which needn't be its own lowest. Except under its clusters, a species is described below as it is with no outer waters.", "outer_waters": "The learned potential searched about 250 arrangements of the outer waters on that form, and B3LYP-D4 relaxed the whole of the likeliest cluster in which the solute keeps its protons and ligands. Its vibrations are from one-sided differences of DFT's forces, less the potential's estimate of their anharmonic error. A solute X has the chemical potential of X(H₂O)₁₂, less that of (H₂O)₁₂ at a twelfth of the liquid's concentration. One minimum so stands for the liquid's many arrangements. Bound waters may come off as it relaxes, which leaves more than 12 outer ones, and those further ones are subtracted at water's own chemical potential. The solute's conformation isn't searched again among the waters, so it may keep an inner hydrogen bond that they would really open. A free ligand, or an ion with only water's ligands, usually has the mean of two or three independent searches. Any CCSD(T) value with outer waters is ωB97M-V's, plus what CCSD(T) changes in the reaction without them, in which each proton is for this counted as H₃O⁺ less H₂O. There is none if a species has another form among the waters.", "free_energies": "All methods share the terms for nuclear motion: a rigid rotor with B3LYP-D4's unscaled harmonic vibrations, from differences of its forces, with Grimme's free-rotor entropy for modes under about 100 cm⁻¹. Small imaginary wavenumbers, which waters' nearly free turns often give, count as real. The terms include the spin's multiplicity and the symmetry number, which for a complex and its clusters is that of its donors on the nearest ideal polyhedron, halved if it's chiral and its ligand isn't. A linear complex has the whole molecule's, if that is larger. Other forms, conformers and orbital degeneracy aren't counted. Solutes are at 1 mol/L, and water is the pure liquid.", "energies": "Final energies are single points by PySCF, in the def2-TZVPD basis with density fitting, in SMD's continuum of water at 25 °C, with SMD18's radii for Br and I and at least 2 Å for each metal. Elements past Kr have def2's scalar-relativistic core potentials, and there is no other relativity, no spin–orbit coupling and no counterpoise correction. The second continuum is C-PCM, with 1.2 times the van der Waals radii (1.32 Å for H, and at least 2.4 Å for metals) and no surface tensions. The values in a vacuum are on the same structures. There most ions with two or more negative charges don't bind their last electrons, which only the basis holds in. CCSD(T) is a composite estimate of its basis limit in a vacuum, with ωB97M-V's solvation energy added: Hartree–Fock in quadruple zeta, MP2's correlation extrapolated from triple and quadruple zeta (both by PySCF), and Psi4's DLPNO-CCSD(T) less its local MP2 in triple zeta, with its normal cut-offs, but for a tight one on pairs and looser ones on triples. The bases are jun-cc-pV(n+d)Z for H, B to F and Al to Cl, cc-pwCVnZ for the d block, and aug-cc-pwCVnZ less its highest diffuse shell for the heavier p block, with core potentials from Cu on. The d block's outer cores and the heavier p block's d shells are correlated, and other cores are frozen. On 14 small reactions of ours, the local approximation was 0.014 eV (0.6% of their mean size) from canonical CCSD(T) on average, and at most 0.04 eV (3%), and bound every complex a little too weakly.", "water": "With outer waters, a water molecule's chemical potential is the step from (H₂O)₁₂ to (H₂O)₁₃, by the means of about 16 searches of each. Without them, it's that of one molecule in the continuum, at 55.34 mol/L.", "properties": "Charges, spins and Wiberg's bond orders are of ωB97M-V's orbitals in SMD, in intrinsic atomic orbitals that are built on the free atoms' Hartree–Fock orbitals. The frontier levels are that calculation's too, where the lowest empty one is often a diffuse state, and the dipole is about the centre of mass.", "tests": "Of 464 species that were searched again with twice the starts, 13 came out over 14 kJ/mol lower with outer waters, which is 2.5 powers of ten in a constant, and 13 as much higher. The largest fall was 25 kJ/mol. Of 925 searches of outer waters on ions that had several, 1 ended over 25 kJ/mol above their middle one, or the lower of two. Such a stray is left out, but wouldn't be noticed in a complex with a ligand, which nearly always has only one. In 189 reactions with no outer waters, ωB97M-V/def2-QZVPPD was 2.9 kJ/mol from the main method on average (4.2% of their free energies' mean size). In 189 reactions with no outer waters, ωB97M-V by Psi4 was 0.9 kJ/mol from the main method on average (1.3% of their free energies' mean size).", "runs": "The runs below include those on rival forms, whose warnings needn't apply to the forms that are used."}, "results": [{"model": "with 12 outer waters", "equation": "[Si(OH)₄] + C₃H₆O₃ ⇌ [Si(C₃H₅O₃)(OH)₃] + H₂O", "known_error": "We found too few measured constants of this sort to check it. As a rough guide, this is the check of our binding constants. Against 553 binding constants that were measured, or follow from measured constants, ωB97M-V's values with 12 outer waters were 2.5 powers of ten off on average (50% of their mean size), with a mean error of +1.8.", "scatter": "Independent searches of one solute's outer waters scatter by about 6 kJ/mol, which here is a standard deviation of about 1.3 in the value.", "log₁₀ K of exchange": {"ωB97M-V": -2.5, "PBE0-D3(BJ)": -1.6, "r²SCAN-D4": -2.5, "CCSD(T)": -2.7}, "agreement": "The 4 methods agree in sign, and span 1.1, or 44% of ωB97M-V's value. They share the structures and the model of the water, whose errors aren't in that spread."}, {"model": "with no outer waters", "equation": "[Si(OH)₄] + C₃H₆O₃ ⇌ [Si(C₃H₅O₃)(OH)₃] + H₂O", "known_error": "We found too few measured constants of this sort to check it. As a rough guide, this is the check of our binding constants. Against 553 binding constants that were measured, or follow from measured constants, ωB97M-V's values with no outer waters were 9.3 powers of ten off on average (185% of their mean size), with a mean error of +9.3.", "log₁₀ K of exchange": {"ωB97M-V": -2.3, "PBE0-D3(BJ)": -2.8, "r²SCAN-D4": -2.7, "LC-ωPBE-D3(BJ)": -2.5, "CCSD(T)": -2.5}, "agreement": "The 5 methods agree in sign, and span 0.5, or 22% of ωB97M-V's value. They share the structures and the model of the water, whose errors aren't in that spread.", "in_another_continuum": {"ωB97M-V in C-PCM": -2.1}}], "free_energy's_parts_kJ_per_mol": {"ωB97M-V energy in a vacuum": -25.2, "ωB97M-V SMD solvation": 23.8, "B3LYP-D4 nuclear motion, with spin and symmetry": 14.5, "total with no outer waters": 13.1, "ωB97M-V change to the model with outer waters": 1.0, "total with 12 outer waters": 14.1}, "species": [{"species": "[Si(OH)₄]", "spin": "singlet", "coordination_number": 4, "shape": "tetrahedral", "bonds_to_the_centre": [{"donor": "OH", "B3LYP-D4_lengths_Å": [1.635, 1.635, 1.635, 1.635], "ωB97M-V_bond_orders": [0.75, 0.75, 0.75, 0.75]}], "ωB97M-V_charges_e": {"Si": 1.97, "OH, on average": -0.49}, "most_positive_proton": {"on": "O", "ωB97M-V_charge_e": 0.426, "B3LYP-D4_bond_length_Å": 0.969}, "ωB97M-V_levels_eV": {"highest filled": -11.396, "lowest empty": 0.559}, "ωB97M-V_dipole_D": 0.03, "ωB97M-V_SMD_solvation_energy_kJ_per_mol": -68.9, "CCSD_T1_diagnostic": 0.011, "B3LYP-D4_zero_point_energy_kJ_per_mol": 148.4, "B3LYP-D4_symmetric_stretch_of_the_bonds_to_the_centre_cm⁻¹": 768, "symmetry_number": 12, "searched": {"relaxations by the learned potential": 264, "constitutions ranked by DFT": 4, "forms that DFT began to relax": 3}, "its_clusters_with_outer_waters": [{"hydrogen_bonds_given_to_the_outer_waters": 4, "hydrogen_bonds_taken_from_them": 5, "ωB97M-V_charge_on_them_e": 0.13, "B3LYP-D4_bonds_to_the_centre_Å": {"OH": [1.63, 1.635, 1.639, 1.642]}, "ωB97M-V_chemical_potential_less_that_with_no_outer_waters_kJ_per_mol": 4.4}, {"hydrogen_bonds_given_to_the_outer_waters": 4, "hydrogen_bonds_taken_from_them": 4, "ωB97M-V_charge_on_them_e": 0.17, "B3LYP-D4_bonds_to_the_centre_Å": {"OH": [1.634, 1.635, 1.635, 1.64]}, "ωB97M-V_chemical_potential_less_that_with_no_outer_waters_kJ_per_mol": -0.4}, {"hydrogen_bonds_given_to_the_outer_waters": 4, "hydrogen_bonds_taken_from_them": 4, "ωB97M-V_charge_on_them_e": 0.17, "B3LYP-D4_bonds_to_the_centre_Å": {"OH": [1.622, 1.634, 1.637, 1.65]}, "ωB97M-V_chemical_potential_less_that_with_no_outer_waters_kJ_per_mol": -0.3}]}, {"species": "C₃H₆O₃", "spin": "singlet", "the_ligands'_movable_protons_are_on": {"alcohol O": 1, "carboxyl O": 1}, "most_positive_proton": {"on": "O", "ωB97M-V_charge_e": 0.423, "B3LYP-D4_bond_length_Å": 0.983}, "ωB97M-V_most_negative_donor's_charge_e": -0.63, "ωB97M-V_levels_eV": {"highest filled": -10.341, "lowest empty": 0.957}, "ωB97M-V_dipole_D": 5.71, "ωB97M-V_SMD_solvation_energy_kJ_per_mol": -52.0, "CCSD_T1_diagnostic": 0.0137, "B3LYP-D4_zero_point_energy_kJ_per_mol": 247.4, "symmetry_number": 1, "searched": {"relaxations by the learned potential": 132, "constitutions ranked by DFT": 1, "forms that DFT began to relax": 4}, "its_clusters_with_outer_waters": [{"hydrogen_bonds_given_to_the_outer_waters": 2, "hydrogen_bonds_taken_from_them": 3, "ωB97M-V_charge_on_them_e": 0.04, "ωB97M-V_chemical_potential_less_that_with_no_outer_waters_kJ_per_mol": 10.1}, {"hydrogen_bonds_given_to_the_outer_waters": 2, "hydrogen_bonds_taken_from_them": 3, "ωB97M-V_charge_on_them_e": 0.05, "ωB97M-V_chemical_potential_less_that_with_no_outer_waters_kJ_per_mol": 19.7}, {"hydrogen_bonds_given_to_the_outer_waters": 2, "hydrogen_bonds_taken_from_them": 3, "ωB97M-V_charge_on_them_e": 0.04, "ωB97M-V_chemical_potential_less_that_with_no_outer_waters_kJ_per_mol": 4.3}]}, {"species": "[Si(C₃H₅O₃)(OH)₃]", "spin": "singlet", "coordination_number": 4, "shape": "tetrahedral", "bonds_to_the_centre": [{"donor": "alcohol O of C₃H₅O₃", "B3LYP-D4_lengths_Å": [1.634], "ωB97M-V_bond_orders": [0.7]}, {"donor": "OH", "B3LYP-D4_lengths_Å": [1.632, 1.633, 1.637], "ωB97M-V_bond_orders": [0.76, 0.75, 0.75]}], "ωB97M-V_charges_e": {"Si": 1.96, "C₃H₅O₃": -0.47, "OH, on average": -0.49}, "the_ligands'_movable_protons_are_on": {"carboxyl O": 1}, "most_positive_proton": {"on": "O", "ωB97M-V_charge_e": 0.434, "B3LYP-D4_bond_length_Å": 0.977}, "ωB97M-V_levels_eV": {"highest filled": -10.684, "lowest empty": 0.687}, "ωB97M-V_dipole_D": 3.62, "ωB97M-V_SMD_solvation_energy_kJ_per_mol": -66.3, "CCSD_T1_diagnostic": 0.0128, "B3LYP-D4_zero_point_energy_kJ_per_mol": 335.6, "symmetry_number": 3, "searched": {"relaxations by the learned potential": 352, "constitutions ranked by DFT": 27, "forms that DFT began to relax": 12}, "other_forms": [{"form": "[Si(C₃H₄O₃)(OH)₂]", "spin": "singlet", "shape": "tetrahedral", "donors": {"alcohol O of C₃H₄O₃": 1, "carboxyl O of C₃H₄O₃": 1, "OH": 2}, "free_energy_above_it_with_no_outer_waters_kJ_per_mol": {"ωB97M-V": 5.6, "PBE0-D3(BJ)": 3.0, "r²SCAN-D4": 7.3, "LC-ωPBE-D3(BJ)": 2.1}}], "B3LYP-D4_harmonic_wavenumbers_cm⁻¹": "31 50 90 112 180 196 225 247 266 290 305 328 346 374 433 458 499 526 626 710 761 785 805 825 859 877 941 957 1003 1070 1129 1146 1191 1297 1333 1376 1401 1438 1450 1754 3041 3048 3140 3154 3689 3728 3809 3815", "B3LYP-D4_atoms_Å": "Si 0.000 0.000 0.000; O 1.002 -0.646 1.117; C 1.801 -1.812 1.065; C 2.642 -1.899 2.335; C 0.925 -3.048 0.863; O -0.283 -3.015 0.715; O 1.633 -4.171 0.839; H 2.468 -1.772 0.186; H 3.248 -0.986 2.423; H 3.316 -2.765 2.296; H 1.994 -1.986 3.220; O 0.032 1.628 0.103; O 0.610 -0.446 -1.448; O -1.553 -0.460 0.240; H 0.130 -0.226 -2.260; H 1.043 -4.935 0.685; H -1.637 -1.407 0.450; H -0.501 2.070 0.781", "its_clusters_with_outer_waters": [{"hydrogen_bonds_given_to_the_outer_waters": 3, "hydrogen_bonds_taken_from_them": 5, "ωB97M-V_charge_on_them_e": 0.1, "B3LYP-D4_bonds_to_the_centre_Å": {"alcohol O of C₃H₅O₃": [1.64], "OH": [1.619, 1.623, 1.656]}, "ωB97M-V_chemical_potential_less_that_with_no_outer_waters_kJ_per_mol": 4.6}], "the_first_cluster's_B3LYP-D4_atoms_Å": "Si 0.000 0.000 0.000; O 0.942 -0.633 1.184; C 1.408 -1.965 1.330; C 2.493 -1.996 2.403; C 0.260 -2.924 1.656; O -0.903 -2.549 1.810; O 0.642 -4.170 1.736; H 1.830 -2.320 0.374; H 3.301 -1.310 2.112; H 2.909 -3.007 2.504; H 2.082 -1.676 3.372; O 0.158 1.615 -0.017; O 0.483 -0.614 -1.419; O -1.575 -0.381 0.343; H -0.157 -0.802 -2.181; H -0.136 -4.831 1.872; H -1.603 -1.155 0.954; H -0.187 2.145 0.763; O -2.078 1.382 -4.092; H -3.005 1.267 -3.767; H -2.150 1.718 -4.998; O -3.349 -1.282 -1.620; H -3.846 -0.511 -1.982; H -2.784 -0.913 -0.907; O -4.445 0.998 -2.747; H -4.356 1.749 -2.106; H -5.341 1.056 -3.111; O -3.778 2.960 -0.987; H -2.854 3.096 -1.335; H -4.200 3.833 -0.991; O -3.237 1.654 1.395; H -2.735 0.887 1.047; H -3.509 2.145 0.585; O -1.279 3.059 -2.001; H -0.725 2.539 -1.382; H -1.437 2.474 -2.776; O -0.910 2.916 2.027; H -1.827 2.561 1.886; H -0.976 3.872 1.879; O -1.186 -1.124 -3.348; H -1.411 -0.251 -3.747; H -1.989 -1.336 -2.816; O -1.251 -5.895 2.026; H -1.193 -6.557 1.318; H -2.087 -5.385 1.850; O 3.145 -1.207 -1.974; H 2.202 -1.018 -1.771; H 3.385 -1.921 -1.365; O -3.242 -4.105 1.718; H -3.665 -3.954 0.839; H -2.498 -3.469 1.757; O -4.473 -3.601 -0.708; H -4.271 -4.272 -1.378; H -4.103 -2.758 -1.071"}], "run_times": ["a search by a learned potential (OrbMol-v2, with a cheap continuum), with single points by B3LYP-D4 in C-PCM water in PySCF, 4 runs (3 to 24 atoms): 18 to 300 s each on 8 vCPUs (AMD EPYC, Intel Xeon).", "relaxation of the likeliest forms by B3LYP-D4 in C-PCM water, in PySCF, 3 runs (3 to 12 atoms): 17 to 184 s each on 4 vCPUs (AMD EPYC).", "a search by a learned potential (OrbMol-v2, with a cheap continuum), with single points and forces by B3LYP-D4 in C-PCM water in PySCF, 2 runs (15 to 24 atoms): 92 to 437 s each on 8 vCPUs (AMD EPYC).", "vibrations by B3LYP-D4 in C-PCM water, in PySCF, 3 runs (3 to 12 atoms): 5 to 168 s each on 4 vCPUs (AMD EPYC).", "def2-TZVPD single points in PySCF, in four functionals in SMD water, and in ωB97M-V also in C-PCM and a vacuum, 12 runs (3 to 18 atoms): 11 to 403 s each on 4 vCPUs (AMD EPYC, Intel Xeon).", "a search for forms with more bound waters by a learned potential (OrbMol-v2, with a cheap continuum), with single points by B3LYP-D4 in C-PCM water in PySCF, 2 runs (15 to 24 atoms): 43 to 107 s each on 8 vCPUs (AMD EPYC).", "a search of outer waters by a learned potential (OrbMol-v2, with a cheap continuum), 7 runs (45 to 54 atoms): 484 to 1,018 s each on 32 vCPUs (AMD EPYC, Intel Xeon).", "relaxation with outer waters by B3LYP-D4 in C-PCM water, in PySCF, 7 runs (45 to 54 atoms): 370 to 951 s each on 16 vCPUs (AMD EPYC, Intel Xeon).", "vibrations with outer waters by B3LYP-D4 in C-PCM water, in PySCF, 8 runs (45 to 54 atoms): 1,275 to 2,315 s each on 32 vCPUs (AMD EPYC, Intel Xeon).", "def2-TZVPD single points in PySCF, in three functionals in SMD water, 6 runs (45 to 48 atoms): 548 to 834 s each on 16 vCPUs (AMD EPYC, Intel Xeon).", "relaxation of the likeliest forms by B3LYP-D4 in C-PCM water, in PySCF, 2 runs (18 to 21 atoms): 123 to 341 s each on 8 vCPUs (AMD EPYC).", "vibrations by B3LYP-D4 in C-PCM water, in PySCF, 2 runs (15 to 18 atoms): 159 to 244 s each on 16 vCPUs (Intel Xeon).", "def2-TZVPD single points in PySCF, in three functionals in SMD water (54 atoms): 677 s on 32 vCPUs (AMD EPYC)."]}